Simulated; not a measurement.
{"formula": "KZnSbTe3", "space_group": "P2_1/m", "property": "Bader charges", "method": {"name": "r²SCAN+rVV10, with Bader's analysis of the density", "program": "our DFT code", "known_error": "In our tests on over 100 crystals, our DFT code's and VASP's mean charges of an element differed by 0.01 e in the median, and by about 0.3 e at most, in perchlorates, where our DFT code's match a calculation with all the electrons."}, "notes": ["Sites are numbered by element in the order of the structure's list, and are given only where an element's atoms differ by 0.05 e or more.", "A Bader charge is not an oxidation state: in a salt it's usually smaller, and in an alloy it also counts how the atoms share the space.", "Our own script averages the atoms' charges, and gives any maximum of the density on a bond between two like atoms of a non-metal or metalloid to those atoms.", "The values leave out spin–orbit coupling.", "The remaining notes are on the crystal's structure and ground state.", "The gap in r²SCAN+rVV10 is typically 20 to 30% too narrow, by our tests.", "With spin–orbit coupling a gap in r²SCAN+rVV10 is usually too narrow, so it needn't be nearer the real one than the gap without."], "values": {"mean_charges_e": {"K": 0.81, "Zn": 0.56, "Sb": 0.71, "Te": -0.69}, "charges_of_unlike_sites_e": {"Te1": -0.69, "Te2": -0.61, "Te3": -0.77}, "mean_basin_volumes_Å3": {"K": 22.5, "Zn": 16.3, "Sb": 24.8, "Te": 44.7}}, "structure": {"cell": {"a": 9.612, "b": 4.363, "c": 10.113, "beta": 105.76}, "sites": [["K", "2e", 0.1946, 0.25, 0.2461], ["Zn", "2e", 0.0816, 0.25, 0.6082], ["Sb", "2e", 0.6675, 0.25, 0.128], ["Te", "2e", 0.112, 0.25, 0.8759], ["Te", "2e", 0.549, 0.25, 0.8352], ["Te", "2e", 0.7948, 0.25, 0.4694]], "relaxed_in": "r²SCAN+rVV10", "starting_structure": "a calculated one from the Alexandria database"}, "ground_state": {"method": "r²SCAN+rVV10", "program": "our DFT code", "energy_above_hull_meV_per_atom": 14, "magnetic_order": "none"}, "notes_on_the_results": {"notes": ["The basins leave out 3% of the cell, where the density is under 0.001 electrons per bohr³."]}, "run_times": {"this_property": ["Our DFT code, r²SCAN+rVV10 single point with Bader charges (12 atoms, 100 k-points): 23 s on 16 vCPUs (Intel Xeon)."]}}